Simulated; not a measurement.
{"formula": "Os2Si3", "space_group": "Pbcn", "property": "point defect", "of": {"defect": "Ga on Si's site", "site": ["Si", "8d", 0.1324, 0.3965, 0.397]}, "method": {"name": "DD-RSH-CAM supercell at one k-point, with the atoms held where r²SCAN left them after a search in PBEsol, and corrected for its size", "program": "VASP 6.6.1, with our DFT code for the band gap and the permittivities, and pydefect 0.10.1 for the correction", "known_error": "Four deep acceptors' levels were 0.4 to 1.2 eV deeper than measured."}, "notes": ["This method can miss carriers that trap themselves on low-spin Co in its oxides, so it may miss one on Os here, and a shallow level may in truth be deep.", "Only the nearest neighbours are listed, so longer bonds may be left out.", "A shallow level's depth isn't the hybrid's own, since the model takes its mass and permittivity from the study in r²SCAN.", "The remaining notes are on the crystal's structure and ground state.", "In an intermetallic compound, boride, carbide or silicide of a transition metal, the gap in r²SCAN can be too wide as well as too narrow."], "caution": "Some of these results are doubtful; see the notes after them.", "structure": {"cell": {"a": 11.188, "b": 8.963, "c": 5.591}, "sites": [["Os", "4c", 0, 0.0374, 0.25], ["Os", "4c", 0, 0.577, 0.25], ["Os", "8d", 0.2449, 0.1871, 0.2377], ["Si", "8d", 0.0742, 0.2048, 0.9427], ["Si", "8d", 0.1324, 0.3965, 0.397], ["Si", "8d", 0.1804, 0.0636, 0.5895]], "relaxed_in": "r²SCAN", "starting_structure": "a calculated one from the Materials Project"}, "values": {"host_band_gap_eV": 1.17, "stable_charges": [0, -1], "transition_levels": [{"charges": "0/-1", "above_valence_band_eV": 0.0, "below_conduction_band_eV": 1.17, "kind": "shallow acceptor"}]}, "ground_state": {"method": "r²SCAN", "program": "our DFT code", "energy_above_hull_meV_per_atom": 0, "magnetic_order": "none"}, "notes_on_the_results": {"notes": ["Charges from +1 to −1 were calculated, in a supercell of 80 atoms whose images lie 10.6 Å apart. There, at one mean-value k-point, away from Γ, VASP relaxed ten defect structures with PBEsol, and then, with r²SCAN, the best at each charge that the defect held. A relaxation stops, often at its first step in the second functional, once it is predicted to gain under 4 meV more in the first or 8 meV in the second, and that gain is counted. One that runs out of steps may have up to 50 meV left. The size correction (after Kumagai and Oba) uses a static permittivity of 43 to 65 by axis. Of three sites it is on the one that is lowest at a charge of −1, by 0.13 and 0.18 eV in PBEsol. Its other charges were started only there, and on another site its levels may differ.", "VASP then ran DD-RSH-CAM on two of the defect's structures and on the perfect cell, with the atoms held. Those are the states that were stable in r²SCAN or might become so, and the hybrid hasn't tested any other charge. The valence-band top is the perfect cell's highest level, moved by r²SCAN's step from its k-point to the true top, and the gap of 1.2 eV is DD-RSH-CAM's by our DFT code. These values leave out spin–orbit coupling, which narrows the ground state's gap by 0.09 eV. DD-RSH-CAM's share of exact exchange falls from 100% at short range to 6% at long range, which is the inverse of the crystal's electronic permittivity, and is half way between at 0.3 Å. Where a band edge is made of d levels whose shell isn't full, DD-RSH-CAM's gap can be far too wide: by 1 to 3 eV in the monoxides from MnO to NiO (Liu et al., 2020, J. Phys.: Condens. Matter 32, 015502). In our tests it is 0.7 eV too wide in TiO₂, whose shell is empty, and in LiCoO₂, whose cobalt has no moment, it is 6.5 eV where HSE06 gives 4.2.", "As the Fermi level rises through the gap, the defect's charge goes from 0 to −1. (0/−1) is shallow: no deeper state of its hole was found, and a hydrogen-like model with a calculated band mass of 0.33 free-electron masses binds it by under 0.01 eV. No positive state was found to be stable in the gap.", "Counting from the valence-band top, the study from r²SCAN's energies, in HSE06's gap of 1.4 eV, has (0/−1) shallow, under 0.01 eV from the valence-band top by a hydrogen-like model.", "At a charge of −1, it has 4 Os at 2.41 to 2.57 Å and 3 Si at 2.74 to 2.93 Å, where Si had 4 Os at 2.34 to 2.48 Å and 3 Si at 2.73 to 3.02 Å.", "In DD-RSH-CAM some of the charge is in a band at a charge of 0, so that state is left out.", "These further numbers aren't settled. A state at a charge of 0 isn't counted, since some of the charge is in a band. If it is counted, then by DD-RSH-CAM's own states, at 0 and −1, (0/−1) lies 0.04 eV inside the valence band. The energy of so spread a hole depends on the cell. At its one k-point, the perfect crystal's highest filled level lies 0.22 eV below the valence-band top, and the hole gains up to 0.11 eV by exchange with itself.", "The remaining notes are on the crystal's structure and ground state.", "Learned potentials relaxed some other structures of this formula and put them higher, and DFT didn't calculate them, so one may still be lower."]}, "run_times": {"this_property": ["Our DFT code, r²SCAN DFPT permittivity and Born charges with their ground state (40 atoms, 54 k-points, 200-point k-mesh for the density and further k-points of its own for the field's response): 3.1 min on 16 vCPUs (AMD EPYC).", "Our DFT code, RPA@r²SCAN dielectric matrix at one q-point with its ground state (40 atoms, 2 k-points, 2,339 empty bands, 100 eV screening cutoff): 3.5 min on 16 vCPUs (Intel Xeon).", "Our DFT code, DD-RSH-CAM single point (40 atoms, 45 k-points): 2.4 min on 32 vCPUs (AMD EPYC).", "Our DFT code, DD-RSH-CAM's screened stand-in single point with band energies (40 atoms, 45 k-points, bands at 2 k-points): 6.9 min on 32 vCPUs (Intel Xeon).", "Our DFT code, r²SCAN single point (40 atoms, 16 k-points): 29 s on 4 vCPUs (Intel Xeon).", "Our DFT code, HSE06 single point with band energies (40 atoms, 45 k-points, bands at 2 k-points): 3.7 min on 32 vCPUs (AMD EPYC).", "Our DFT code, r²SCAN single point with band energies (40 atoms, 32 k-points, bands at 4 k-points): 13 s on 16 vCPUs (Intel Xeon).", "Our DFT code, r²SCAN DFPT Γ-point phonons, permittivity and Born charges with their ground state (40 atoms, 54 k-points, 200-point k-mesh for the density and further k-points of its own for the field's response): 5.1 min on 16 vCPUs (AMD EPYC).", "pydefect, finite-size charge corrections, 10 runs: 2 to 3 s each on 4 vCPUs, summing to 23 s.", "Its runs, timed or not, include those on the perfect crystal, and the semilocal search for the defect's structures."]}}